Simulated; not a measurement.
{"formula": "ScZr3Ti2", "space_group": "P-62m", "property": "magnetic moments under pressure", "method": {"name": "r²SCAN, from cells of slightly less and more volume with the shape and atoms relaxed, at 0 K", "program": "dft", "known_error": "In our tests of r²SCAN on three strongly magnetic metals, the net moment's fall with pressure was within 12% of the measured one in two of them, but three times too small in YFe₂, and in 29 crystals whose d ln m/d ln V was 1 or more, another meta-GGA found no magnetic order in half, and typically differed by a factor of two in the rest."}, "notes": ["The remaining notes are on the crystal's structure and ground state.", "r²SCAN can give a metal moments that are too large, or that the real one lacks, and can choose the wrong order."], "values": {"log_moment_slope_with_log_volume": 3.32, "hydrostatic_bulk_modulus_GPa": 84.5}, "structure": {"cell": {"a": 5.504, "c": 4.983}, "sites": [["Sc", "1a", 0, 0, 0], ["Zr", "3g", 0.3502, 0, 0.5], ["Ti", "2c", "1/3", "2/3", 0]], "relaxed_in": "r²SCAN", "starting_structure": "a calculated one from the Open Quantum Materials Database"}, "ground_state": {"method": "r²SCAN", "program": "dft", "energy_above_hull_meV_per_atom": 68, "magnetic_order": "antiferromagnetic"}, "notes_on_the_results": {"notes": ["With 2% less and more volume (steps of 0.02 in ln V), and the shape and atoms relaxed, in the same magnetic order, the pressure changes by +1.74 and −1.64 GPa, which is a bulk modulus of 84.5 GPa. Each 1% of volume changes a by 0.34% and c by 0.31%.", "The integral of the spin density's size, which is 0.58 μB per atom, changes by −7.14% when squeezed and by +6.13% when stretched, so d ln m/d ln V is 3.32."]}, "run_times": {"this_property": ["r²SCAN relaxation in a fixed cell, 5 runs (6 atoms, 810 k-points, spin-polarised): from 11 s (2 steps) to 38 s (3 steps) on 16 vCPUs, summing to 2.1 min."]}}